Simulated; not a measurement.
{"formula": "Rb2NaRhF6", "space_group": "Fm-3m", "property": "dielectric response", "method": {"name": "r²SCAN perturbation theory, at 0 K", "program": "dft", "known_error": "In our tests against measurements, in r²SCAN, electronic permittivities under 5, in transition metals' compounds, were typically 10% off (4 crystals), and static ones under 20 were 4% off (85, mostly measured at room temperature)."}, "notes": ["The indices and the reflectance, at normal incidence, hold well below the gap and above the vibrations, and the polarisability is by Clausius and Mossotti's relation.", "Tensors have x along a and y in the plane of a and b, and a Born tensor is that of the atom at its site's listed position, with a row for each direction of the field.", "The listed frequencies are harmonic, at Γ and transverse, with each degenerate set given once. Stability away from Γ wasn't calculated.", "The remaining notes are on the crystal's structure and ground state.", "In our tests on compounds of Rh, Ir, Pd, Pt or Au with oxygen or a halogen, the gap in r²SCAN was typically 30 to 50% narrower than HSE06's, which may itself be too wide."], "structure": {"cell": {"a": 8.467}, "sites": [["Rb", "8c", 0.25, 0.25, 0.25], ["Na", "4a", 0, 0, 0], ["Rh", "4b", 0.5, 0.5, 0.5], ["F", "24e", 0.2653, 0, 0]], "relaxed_in": "r²SCAN", "starting_structure": "a measured one from the Crystallography Open Database"}, "values": {"static_permittivity": 5.56, "electronic_permittivity": 2.32, "ionic_permittivity": 3.23, "refractive_index": 1.52, "principal_refractive_indices": [1.524, 1.524, 1.524], "birefringence": 0.0, "reflectance_below_the_gap": 0.043, "electronic_polarisability_Å3_per_formula_unit": 11.1, "static_permittivity_tensor": [[5.56, 0, 0], [0, 5.56, 0], [0, 0, 5.56]], "electronic_permittivity_tensor": [[2.32, 0, 0], [0, 2.32, 0], [0, 0, 2.32]], "born_charges_e": [{"site": "Rb", "mean": 1.24}, {"site": "Na", "mean": 1.27}, {"site": "Rh", "mean": 2.38}, {"site": "F", "mean": -1.02, "tensor": [[-1.65, 0, 0], [0, -0.71, 0], [0, 0, -0.71]]}], "infrared_active_frequencies_cm-1": [100, 222, 271, 513], "permittivity_that_each_adds": [2.01, 0.75, 0.02, 0.46], "other_optical_frequencies_cm-1": [85, 89, 209, 218, 495, 547], "highest_polar_longitudinal_frequency_cm-1": 566}, "ground_state": {"method": "r²SCAN", "program": "dft", "energy_above_hull_meV_per_atom": 0, "magnetic_order": "none"}, "notes_on_the_results": {"notes": ["Of the 3.23 that the ions add to the mean permittivity, 2.01 comes from the vibration at 100 cm⁻¹ (kinetic energy 58% Rb, 21% Rh and 19% F), 0.75 from that at 222 cm⁻¹ (78% Na and 22% F) and 0.46 from that at 513 cm⁻¹ (70% F and 30% Rh). The polar vibrations' mean frequency, weighted by what each adds and taken over inverse squares, is 122 cm⁻¹.", "The lowest optical vibration's kinetic energy is 100% F, and the highest one's 100% F.", "The structure's symmetry forbids piezoelectricity."]}, "run_times": {"this_property": ["r²SCAN DFPT Γ-point phonons, permittivity and Born charges with their ground state (10 atoms, 5×5×5 k-mesh, further k-points of its own for the field's response): 17 s on 16 vCPUs (AMD EPYC)."]}}